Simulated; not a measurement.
{"material": "RuAl(110) on TeO₂(101) (paratellurite structure)", "family": "metal films on ceramics with which they would react", "design": {"metal": "RuAl(110)", "substrate": "TeO2(101)"}, "interface": "RuAl(110) on TeO₂(101) (paratellurite structure)", "metal_structure": "caesium chloride", "model": "A clean film on a clean face, at 0 K. It is strained to a common cell with at least six of its atoms to a layer, and never to a smaller one or a multiple of that, even where the two lattices match, so it usually meets the face at many different sites. The work of adhesion is the work to part them, or twice the metal's surface energy if that is less. The contact angle follows from it by the Young–Dupré equation.", "method": "r²SCAN+rVV10 with PAW at 450 eV, in the DFT code. The learned potential PET-MAD searched for the face's reconstruction and the film's placing, and DFT relaxed the lowest that it found, with the ceramic's lower half held and the film's outer layers rigid. There is no dipole correction. Each material's crystal and surface energy, and an insulator's band edges, were calculated once beforehand, and aren't among this design's timed runs.", "check_against_measurements": {"summary": "This method failed its check. On 45 pairs that would react, changes in the work of adhesion were 1.3 J/m² from those of liquid drops, mostly read at second hand, where 0.45 was allowed and predicting none gives 0.94. Under half of the large changes had the right sign. The drops' works were divided by 0.78, for temperature. A real drop lies on the products of its reaction, while this film lies on the unreacted crystal. The angle was not scored, and the height and any barrier are unchecked.", "properties": {}}, "warnings": ["The film is perfectly ordered, and none of its elements is let gather at a face. Its contact angle is only formal."], "work_of_adhesion_J_per_m2": 1.29, "work_to_part_J_per_m2": 1.29, "work_to_part_before_sides_relax_J_per_m2": 2.68, "work_to_part_by_PET_MAD_J_per_m2": 1.06, "given_back_as_sides_relax_J_per_m2": {"film": 0.18, "ceramic": 1.21}, "contact_angle_degrees": 121, "metal_surface_energy_J_per_m2": 2.7, "ceramic_surface_energy_mean_of_both_faces_J_per_m2": 0.53, "first_layer_above_highest_ceramic_atom_angstrom": 1.63, "first_layer_to_nearest_ceramic_atom": {"Al–Te": {"least_angstrom": 2.86, "mean_angstrom": 3.26, "film_atoms": 7, "film_atoms_near_the_least": 2, "near_means_within_angstrom": 0.35}, "Al–O": {"least_angstrom": 1.83, "mean_angstrom": 2.58, "film_atoms": 7, "film_atoms_near_the_least": 3, "near_means_within_angstrom": 0.35}, "Ru–Te": {"least_angstrom": 2.42, "mean_angstrom": 3.15, "film_atoms": 7, "film_atoms_near_the_least": 2, "near_means_within_angstrom": 0.35}, "Ru–O": {"least_angstrom": 2.11, "mean_angstrom": 2.7, "film_atoms": 7, "film_atoms_near_the_least": 4, "near_means_within_angstrom": 0.35}}, "in_the_top_angstrom_of_a_cell_of_the_bare_face": "3 O and 2 Te", "area_angstrom2": 86.3, "film_principal_strains": [0.0466, -0.0607], "angle_as_laid_between_film_shortest_in_plane_bond_and_face_shortest_repeat_degrees": 32.1, "k_mesh": [3, 3, 1], "electron_barrier_with_HSE06_edges_eV": 1.67, "ceramic_HSE06_gap_on_its_mesh_eV": 4.25, "barrier_range_over_the_middle_atoms_eV": 1.12, "barrier_definition": "The bulk's HSE06 conduction edge, lined up on the electrostatic potential at the slab's middle atoms, less the slab's r²SCAN+rVV10 Fermi level. The range is the span of those atoms' line-ups. That span is between single sites of a thin, relaxed slab, and isn't the mean's error. In 173 test designs the innermost atoms alone moved the mean by at most about 0.25 eV.", "bulk_HSE06_and_r2SCAN_edges_seconds_on_16_CPUs": 32, "crystals": ["TeO₂ is indexed in P41212, with a = 4.788 Å, c = 7.630 Å, as DFT relaxed it. It started from the Crystallography Open Database's entry 1530871, which PET-MAD relaxed first.", "RuAl is indexed in Pm-3m, with a = 2.977 Å, as DFT relaxed it. It started from the Crystallography Open Database's entry 1527371, which PET-MAD relaxed first."], "structure_relaxed_by_PET_MAD": {"cell_angstrom": [[-9.008, 0.0, 0.0], [0.0, -9.575, 0.0], [0.0, 0.0, 30.394]], "elements": ["Te", "Te", "O", "O", "O", "O", "O", "O", "Te", "Te", "O", "O", "O", "O", "Te", "Te", "O", "O", "O", "O", "O", "O", "Te", "Te", "Te", "Te", "O", "O", "O", "O", "O", "O", "Te", "Te", "O", "O", "O", "O", "Te", "Te", "O", "O", "O", "O", "O", "O", "Te", "Te", "Te", "Te", "O", "O", "O", "O", "O", "O", "Te", "Te", "O", "O", "O", "O", "Te", "Te", "O", "O", "O", "O", "O", "O", "Te", "Te", "Al", "Al", "Al", "Al", "Al", "Al", "Al", "Ru", "Ru", "Ru", "Ru", "Ru", "Ru", "Ru", "Al", "Al", "Al", "Al", "Al", "Al", "Al", "Ru", "Ru", "Ru", "Ru", "Ru", "Ru", "Ru", "Al", "Al", "Al", "Al", "Al", "Al", "Al", "Ru", "Ru", "Ru", "Ru", "Ru", "Ru", "Ru", "Al", "Al", "Al", "Al", "Al", "Al", "Al", "Ru", "Ru", "Ru", "Ru", "Ru", "Ru", "Ru"], "positions_angstrom": [[-6.805, -4.748, 5.586], [-6.805, -9.536, 5.586], [-8.862, -0.725, 5.708], [-8.862, -5.512, 5.708], [-5.053, -3.915, 5.5], [-5.053, -8.702, 5.5], [-2.329, -4.086, 5.995], [-2.329, -8.874, 5.995], [-3.59, -2.725, 6.303], [-3.59, -7.512, 6.303], [-7.541, -3.389, 6.652], [-7.541, -8.177, 6.652], [-6.134, -1.076, 7.036], [-6.134, -5.863, 7.036], [-0.887, -0.204, 7.188], [-0.887, -4.992, 7.188], [-2.133, -1.604, 7.422], [-2.133, -6.391, 7.422], [-8.699, -1.649, 8.345], [-8.699, -6.436, 8.345], [-4.24, -3.116, 8.042], [-4.24, -7.904, 8.042], [-6.954, -2.284, 8.329], [-6.954, -7.071, 8.329], [-3.885, -4.686, 9.475], [-3.885, -9.474, 9.475], [-6.538, -0.68, 9.624], [-6.538, -5.468, 9.624], [-2.103, -4.131, 9.65], [-2.103, -8.919, 9.65], [-8.51, -3.682, 10.205], [-8.51, -8.469, 10.205], [-0.969, -2.509, 10.493], [-0.969, -7.296, 10.493], [-4.771, -3.546, 10.691], [-4.771, -8.334, 10.691], [-3.409, -1.164, 11.148], [-3.475, -5.83, 11.299], [-7.18, -0.14, 11.335], [-7.226, -4.89, 11.356], [-8.668, -1.285, 11.595], [-8.701, -6.068, 11.608], [-6.073, -1.713, 12.244], [-6.144, -6.542, 12.274], [-1.732, -3.1, 12.155], [-1.555, -7.962, 12.226], [-4.286, -2.345, 12.33], [-4.348, -7.083, 12.424], [-1.122, -4.503, 13.516], [-1.244, -9.539, 13.491], [-3.748, -0.855, 13.771], [-4.082, -5.968, 14.294], [-8.426, -3.809, 13.27], [-8.447, -8.887, 13.746], [-6.054, -4.113, 14.837], [-5.761, -8.761, 14.164], [-6.942, -2.42, 15.106], [-7.204, -7.79, 14.902], [-2.399, -3.316, 14.607], [-2.193, -8.613, 14.827], [-0.372, -1.508, 15.174], [-0.445, -4.658, 15.475], [-4.11, -0.01, 15.421], [-4.662, -5.121, 15.923], [-5.412, -1.56, 16.006], [-5.771, -6.682, 16.42], [-2.833, -1.188, 16.466], [-2.747, -6.148, 16.918], [-7.507, -2.85, 16.884], [-7.475, -8.932, 16.367], [-1.477, -2.629, 16.196], [-0.731, -6.45, 16.345], [-12.759, -2.585, 18.712], [-8.881, -1.191, 18.699], [-14.008, 0.16, 18.728], [-11.428, -5.314, 18.579], [-7.652, -3.92, 18.426], [-10.136, -8.127, 18.737], [-15.303, -6.69, 18.325], [-15.232, -1.898, 18.439], [-11.444, -0.55, 18.497], [-7.579, 0.8, 18.396], [-14.038, -4.608, 18.57], [-10.241, -3.22, 18.579], [-12.755, -7.368, 18.492], [-8.823, -6.045, 18.576], [-14.701, -3.225, 20.653], [-10.816, -1.884, 20.691], [-15.932, -0.537, 20.623], [-13.36, -6.028, 20.632], [-9.505, -4.629, 20.693], [-12.093, 0.853, 20.648], [-8.181, -7.393, 20.679], [-13.37, -1.205, 20.714], [-9.497, 0.149, 20.726], [-14.684, -8.03, 20.657], [-12.098, -3.965, 20.711], [-8.208, -2.595, 20.644], [-10.796, -6.678, 20.672], [-15.924, -5.319, 20.62], [-12.725, -2.582, 22.789], [-8.865, -1.214, 22.789], [-14.012, 0.154, 22.789], [-11.439, -5.318, 22.789], [-7.578, -3.95, 22.789], [-10.152, -8.053, 22.789], [-15.299, -6.686, 22.789], [-15.299, -1.898, 22.789], [-11.439, -0.53, 22.789], [-7.578, 0.838, 22.789], [-14.012, -4.634, 22.789], [-10.152, -3.266, 22.789], [-12.725, -7.369, 22.789], [-8.865, -6.002, 22.789], [-14.656, -3.266, 24.894], [-10.795, -1.898, 24.894], [-15.942, -0.53, 24.894], [-13.369, -6.002, 24.894], [-9.508, -4.634, 24.894], [-12.082, 0.838, 24.894], [-8.222, -7.369, 24.894], [-13.369, -1.214, 24.894], [-9.508, 0.154, 24.894], [-14.656, -8.053, 24.894], [-12.082, -3.95, 24.894], [-8.222, -2.582, 24.894], [-10.795, -6.685, 24.894], [-15.942, -5.318, 24.894]]}, "structure_relaxed_by_DFT": {"cell_angstrom": [[-9.008, 0.0, 0.0], [0.0, -9.575, 0.0], [0.0, 0.0, 30.394]], "elements": ["Te", "Te", "O", "O", "O", "O", "O", "O", "Te", "Te", "O", "O", "O", "O", "Te", "Te", "O", "O", "O", "O", "O", "O", "Te", "Te", "Te", "Te", "O", "O", "O", "O", "O", "O", "Te", "Te", "O", "O", "O", "O", "Te", "Te", "O", "O", "O", "O", "O", "O", "Te", "Te", "Te", "Te", "O", "O", "O", "O", "O", "O", "Te", "Te", "O", "O", "O", "O", "Te", "Te", "O", "O", "O", "O", "O", "O", "Te", "Te", "Al", "Al", "Al", "Al", "Al", "Al", "Al", "Ru", "Ru", "Ru", "Ru", "Ru", "Ru", "Ru", "Al", "Al", "Al", "Al", "Al", "Al", "Al", "Ru", "Ru", "Ru", "Ru", "Ru", "Ru", "Ru", "Al", "Al", "Al", "Al", "Al", "Al", "Al", "Ru", "Ru", "Ru", "Ru", "Ru", "Ru", "Ru", "Al", "Al", "Al", "Al", "Al", "Al", "Al", "Ru", "Ru", "Ru", "Ru", "Ru", "Ru", "Ru"], "positions_angstrom": [[-6.805, -4.748, 5.586], [-6.805, -9.536, 5.586], [-8.862, -0.725, 5.708], [-8.862, -5.512, 5.708], [-5.053, -3.915, 5.5], [-5.053, -8.702, 5.5], [-2.329, -4.086, 5.995], [-2.329, -8.874, 5.995], [-3.59, -2.725, 6.303], [-3.59, -7.512, 6.303], [-7.541, -3.389, 6.652], [-7.541, -8.177, 6.652], [-6.134, -1.076, 7.036], [-6.134, -5.863, 7.036], [-0.887, -0.204, 7.188], [-0.887, -4.992, 7.188], [-2.133, -1.604, 7.422], [-2.133, -6.391, 7.422], [-8.699, -1.649, 8.345], [-8.699, -6.436, 8.345], [-4.24, -3.116, 8.042], [-4.24, -7.904, 8.042], [-6.954, -2.284, 8.329], [-6.954, -7.071, 8.329], [-3.885, -4.686, 9.475], [-3.885, -9.474, 9.475], [-6.538, -0.68, 9.624], [-6.538, -5.468, 9.624], [-2.103, -4.131, 9.65], [-2.103, -8.919, 9.65], [-8.51, -3.682, 10.205], [-8.51, -8.469, 10.205], [-0.969, -2.509, 10.493], [-0.969, -7.296, 10.493], [-4.771, -3.546, 10.691], [-4.771, -8.334, 10.691], [-3.421, -1.194, 11.067], [-3.461, -5.852, 11.245], [-7.198, -0.144, 11.323], [-7.219, -4.904, 11.344], [-8.657, -1.305, 11.579], [-8.68, -6.08, 11.602], [-6.068, -1.721, 12.239], [-6.108, -6.511, 12.239], [-1.738, -3.071, 12.137], [-1.55, -7.935, 12.205], [-4.275, -2.322, 12.308], [-4.329, -7.09, 12.379], [-1.196, -4.511, 13.496], [-1.286, -9.544, 13.473], [-3.733, -0.726, 13.594], [-4.005, -5.851, 14.18], [-8.497, -3.806, 13.33], [-8.452, -8.96, 13.66], [-6.038, -4.117, 14.631], [-5.796, -8.706, 14.056], [-6.999, -2.473, 14.884], [-7.296, -7.768, 14.745], [-2.412, -3.315, 14.565], [-2.185, -8.558, 14.759], [-0.475, -1.44, 15.128], [-0.572, -4.805, 15.404], [-4.246, -0.022, 15.28], [-4.66, -5.083, 15.774], [-5.388, -1.6, 15.599], [-5.831, -6.579, 16.167], [-2.92, -1.161, 16.348], [-2.823, -6.119, 16.85], [-7.401, -2.868, 16.701], [-7.47, -8.855, 16.251], [-1.558, -2.551, 16.172], [-0.754, -6.519, 16.357], [-12.82, -2.591, 18.659], [-8.924, -1.159, 18.611], [-14.082, 0.184, 18.646], [-11.499, -5.262, 18.499], [-7.849, -3.831, 18.194], [-10.188, -8.116, 18.685], [-15.299, -6.718, 18.013], [-15.264, -1.932, 18.444], [-11.538, -0.514, 18.428], [-7.604, 0.836, 18.355], [-14.202, -4.622, 18.666], [-10.292, -3.176, 18.497], [-12.782, -7.337, 18.485], [-8.85, -6.011, 18.575], [-14.741, -3.16, 20.685], [-10.862, -1.856, 20.623], [-15.967, -0.5, 20.57], [-13.333, -6.038, 20.643], [-9.571, -4.578, 20.642], [-12.124, 0.866, 20.611], [-8.205, -7.388, 20.643], [-13.408, -1.174, 20.641], [-9.534, 0.163, 20.643], [-14.721, -7.983, 20.573], [-12.137, -3.942, 20.623], [-8.239, -2.579, 20.561], [-10.831, -6.646, 20.591], [-15.904, -5.296, 20.373], [-12.762, -2.557, 22.708], [-8.901, -1.189, 22.708], [-14.048, 0.178, 22.708], [-11.475, -5.293, 22.708], [-7.614, -3.925, 22.708], [-10.188, -8.029, 22.708], [-15.335, -6.661, 22.708], [-15.335, -1.873, 22.708], [-11.475, -0.505, 22.708], [-7.614, 0.862, 22.708], [-14.048, -4.609, 22.708], [-10.188, -3.241, 22.708], [-12.762, -7.345, 22.708], [-8.901, -5.977, 22.708], [-14.692, -3.241, 24.813], [-10.832, -1.873, 24.813], [-15.979, -0.505, 24.813], [-13.405, -5.977, 24.813], [-9.545, -4.609, 24.813], [-12.118, 0.862, 24.813], [-8.258, -7.345, 24.813], [-13.405, -1.189, 24.813], [-9.545, 0.178, 24.813], [-14.692, -8.029, 24.813], [-12.118, -3.925, 24.813], [-8.258, -2.557, 24.813], [-10.832, -6.661, 24.813], [-15.979, -5.293, 24.813]]}, "notes_on_the_results": {"warnings": ["The ceramic's top, from which the height is taken, is at its highest O, and 0.53 Å above the bare face's. Of the atoms in its outer 1 Å, 5 of 7 O have risen by 0.15 to 0.60 Å, 2 of 4 Te have risen by 0.14 to 0.26 Å, 1 of 7 O has sunk by 0.23 Å and 1 of 4 Te has sunk by 0.23 Å. The rest have kept their heights within 0.1 Å.", "The ceramic itself would cleave for less than the work of adhesion, at 1.06 J/m².", "By PET-MAD's energies of known phases, these two would react, by 1.17 eV an atom. This is their contact before any new phase has grown."]}, "run_times": ["search of a film's placings with PET-MAD (128 atoms): 106 s on 16 vCPUs (AMD EPYC).", "r²SCAN+rVV10 relaxation of a slab, 6 runs (56 to 128 atoms): 65 to 772 s each on 16 vCPUs (AMD EPYC, Intel Xeon).", "r²SCAN+rVV10 levels of a slab (128 atoms): 77 s on 16 vCPUs (AMD EPYC)."]}